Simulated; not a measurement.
{"series": "Metals' own adatoms on metals' bcc (100) faces", "what_changes": "the metal", "about": "These values are gathered from the members' own records, and the series may have further members that aren't given here. A pair of members is compared in the methods that have both. The methods disagree on it if two put it in opposite orders, each by more than any stated margin, and it's otherwise too close to tell if one is within that margin. Signs are counted likewise. A percentage is null where the mean size is within the margin. Agreement between methods doesn't show that they're right.", "quantities": [{"quantity": "barrier for exchange with a surface atom, in eV", "methods_and_checks": ["Plane-wave PAW in the DFT code. Sites and paths were searched on a learned potential that was corrected to each member's first method, and were converged in every semilocal one, while any hybrid's values are single points. In an exchange the adatom takes a surface atom's place, and that atom becomes the adatom. On flat faces, mostly of metals, r²SCAN+rVV10's barriers have a median error of 26% against 87 measurements, which misses our mark of 20%."], "members": [{"member": "Fe(100)", "note": "Its own record lists a doubt.", "RPBE": 1.25, "r²SCAN+rVV10": 1.439}, {"member": "Mo(100)", "note": "Its own record lists a doubt.", "PBEsol": 1.539, "r²SCAN+rVV10": 1.541, "RPBE": 1.562}, {"member": "W(100)", "note": "Its own record lists a doubt.", "r²SCAN+rVV10": 2.207, "PBEsol": 2.009, "RPBE": 2.079}], "agreement": {"margin": 0.02, "r²SCAN+rVV10 against RPBE": {"on_each_member's_sign": {"agree": 3, "disagree": 0}, "on_each_pair's_order": {"agree": 3, "disagree": 0}, "mean_difference": 0.0987, "mean_absolute_difference_as_percent_of_the_mean_size": 6.9, "mean_absolute_difference_in_changes_between_members_as_percent_of_their_mean_size": 25.3}, "PBEsol against RPBE": {"on_each_member's_sign": {"agree": 2, "disagree": 0}, "on_each_pair's_order": {"agree": 1, "disagree": 0}, "mean_difference": -0.0465, "mean_absolute_difference_as_percent_of_the_mean_size": 2.6, "mean_absolute_difference_in_changes_between_members_as_percent_of_their_mean_size": 9.1}}}, {"quantity": "adsorption energy, in eV", "methods_and_checks": ["Plane-wave PAW in the DFT code. Sites and paths were searched on a learned potential that was corrected to each member's first method, and were converged in every semilocal one, while any hybrid's values are single points. An adsorption energy is from the clean slab and the free atom, and is negative where the atom binds. Against 26 measured adsorption energies of metal atoms, nearly all on metals, r²SCAN+rVV10's median error is 26% (0.53 eV; always guessing the measured median gives 15%), and it binds too strongly in 21. That misses our mark of 10%."], "members": [{"member": "Fe(100)", "note": "Its own record lists a doubt.", "RPBE": -3.78, "r²SCAN+rVV10": -4.039}, {"member": "Nb(100)", "r²SCAN+rVV10": -6.331, "PBEsol": -7.407, "RPBE": -6.093}, {"member": "Mo(100)", "note": "Its own record lists a doubt.", "PBEsol": -6.942, "r²SCAN+rVV10": -5.583, "RPBE": -5.5}, {"member": "W(100)", "note": "Its own record lists a doubt.", "r²SCAN+rVV10": -7.75, "PBEsol": -8.711, "RPBE": -7.257}], "agreement": {"margin": 0.02, "all methods": {"on_each_member's_sign": {"agree": 4, "disagree": 0}, "on_each_pair's_order": {"agree": 6, "disagree": 0}}, "r²SCAN+rVV10 against RPBE": {"on_each_member's_sign": {"agree": 4, "disagree": 0}, "on_each_pair's_order": {"agree": 6, "disagree": 0}, "mean_difference": -0.268, "mean_absolute_difference_as_percent_of_the_mean_size": 4.7, "mean_absolute_difference_in_changes_between_members_as_percent_of_their_mean_size": 11.3}, "PBEsol against RPBE": {"on_each_member's_sign": {"agree": 3, "disagree": 0}, "on_each_pair's_order": {"agree": 3, "disagree": 0}, "mean_difference": -1.4, "mean_absolute_difference_as_percent_of_the_mean_size": 22.3, "mean_absolute_difference_in_changes_between_members_as_percent_of_their_mean_size": 8.0}}}, {"quantity": "barrier for hopping, in the easiest direction, in eV", "methods_and_checks": ["Plane-wave PAW in the DFT code. Sites and paths were searched on a learned potential that was corrected to each member's first method, and were converged in every semilocal one, while any hybrid's values are single points. A barrier for hopping is the highest saddle on the lowest route that was found from the adatom's lowest site to a copy of it, less that site's energy. On flat faces, mostly of metals, r²SCAN+rVV10's barriers have a median error of 26% against 87 measurements, which misses our mark of 20%."], "members": [{"member": "Nb(100)", "r²SCAN+rVV10": 0.827, "PBEsol": 0.876, "RPBE": 0.847}, {"member": "Mo(100)", "note": "Its own record lists a doubt.", "PBEsol": 1.322, "r²SCAN+rVV10": 1.264, "RPBE": 1.335}, {"member": "W(100)", "note": "Its own record lists a doubt.", "r²SCAN+rVV10": 1.938, "PBEsol": 1.92, "RPBE": 1.935}], "agreement": {"margin": 0.02, "all methods": {"on_each_member's_sign": {"agree": 3, "disagree": 0}, "on_each_pair's_order": {"agree": 3, "disagree": 0}}, "PBEsol against r²SCAN+rVV10": {"on_each_member's_sign": {"agree": 3, "disagree": 0}, "on_each_pair's_order": {"agree": 3, "disagree": 0}, "mean_difference": 0.0297, "mean_absolute_difference_as_percent_of_the_mean_size": 3.1, "mean_absolute_difference_in_changes_between_members_as_percent_of_their_mean_size": 6.8}, "RPBE against r²SCAN+rVV10": {"on_each_member's_sign": {"agree": 3, "disagree": 0}, "on_each_pair's_order": {"agree": 3, "disagree": 0}, "mean_difference": 0.0293, "mean_absolute_difference_as_percent_of_the_mean_size": 2.3, "mean_absolute_difference_in_changes_between_members_as_percent_of_their_mean_size": 6.7}}}]}